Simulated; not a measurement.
{"formula": "Ba2Cr2Ti4O13", "space_group": "C2/m", "property": "dielectric response", "method": {"name": "r²SCAN+U (U = 1 eV on Cr and 1.4 eV on Ti) finite displacements for the vibrations and the Born charges, by forces and Berry phases, and HSE06 perturbation theory for the electronic permittivity, at 0 K, in its magnetic order and averaged over that order's domains", "program": "dft", "known_error": "In our tests of this method on magnetic insulators in which HSE06 gave a value, most of them with a U, the electronic permittivity was typically 5% from the measured one (12 crystals, whose mean errors reached 10%), and the static one typically 7% (15, many measured at room temperature, whose mean errors reached 21%)."}, "notes": ["Perturbation theory here doesn't take r²SCAN with spin, so the electronic permittivity is HSE06's, on the same structure.", "The indices and the reflectance, at normal incidence, hold well below the gap and above the vibrations, and the polarisability is by Clausius and Mossotti's relation. A single permittivity is a mean over directions, and the single index and the reflectance follow from the mean electronic permittivity. The principal indices are listed lowest first, and the birefringence is their spread.", "Tensors have x along a and y in the plane of a and b, and a Born tensor is that of the atom at its site's listed position, with a row for each direction of the field. An element's sites are numbered in the structure's order.", "The listed frequencies are harmonic, at Γ and transverse, with each degenerate set given once. Stability away from Γ wasn't calculated.", "The remaining notes are on the crystal's structure and ground state.", "In our tests on oxides, the gap in r²SCAN with a U missed measured ones by 0.5 eV on average, and was about as often too wide as too narrow.", "r²SCAN+U can choose the wrong magnetic order, or give one to a crystal that really has none."], "values": {"static_permittivity": 22.0, "electronic_permittivity": 4.52, "ionic_permittivity": 17.5, "refractive_index": 2.13, "principal_refractive_indices": [2.045, 2.117, 2.213], "birefringence": 0.168, "reflectance_below_the_gap": 0.13, "electronic_polarisability_Å3_per_formula_unit": 34.1, "static_permittivity_tensor": [[14.9, 0, 2.5], [0, 26.3, 0], [2.5, 0, 24.8]], "electronic_permittivity_tensor": [[4.19, 0, 0.08], [0, 4.48, 0], [0.08, 0, 4.89]], "born_charges_e": [{"site": "Ba", "mean": 2.95, "tensor": [[3.33, 0, -0.08], [0, 3.02, 0], [0.08, 0, 2.51]]}, {"site": "Cr", "mean": 3.22, "tensor": [[2.83, 0, -0.33], [0, 3.25, 0], [0.24, 0, 3.57]]}, {"site": "Ti1", "mean": 5.62, "tensor": [[5.08, 0, 0.65], [0, 6.06, 0], [-0.07, 0, 5.73]]}, {"site": "Ti2", "mean": 4.74, "tensor": [[3.1, 0, 0.59], [0, 4.74, 0], [0.43, 0, 6.39]]}, {"site": "O1", "mean": -2.98, "tensor": [[-5.22, 0, -1.77], [0, -1.58, 0], [-1.11, 0, -2.12]]}, {"site": "O2", "mean": -2.52, "tensor": [[-2.59, 0, -1.02], [0, -1.62, 0], [-1.1, 0, -3.34]]}, {"site": "O3", "mean": -2.41, "tensor": [[-1.87, 0, 0.4], [0, -1.35, 0], [0.45, 0, -4.0]]}, {"site": "O4", "mean": -2.45, "tensor": [[-2.21, 0, 1.45], [0, -1.41, 0], [1.35, 0, -3.72]]}, {"site": "O5", "mean": -2.43, "tensor": [[-1.67, 0, -0.22], [0, -3.42, 0], [-0.22, 0, -2.19]]}, {"site": "O6", "mean": -2.49, "tensor": [[-1.55, 0, 0.09], [0, -3.76, 0], [0.02, 0, -2.15]]}, {"site": "O7", "mean": -2.76, "tensor": [[-1.84, 0, -0.65], [0, -4.71, 0], [-0.62, 0, -1.72]]}], "infrared_active_frequencies_cm-1": [95, 116, 126, 151, 170, 216, 239, 254, 258, 264, 277, 291, 308, 321, 327, 338, 381, 404, 415, 435, 442, 457, 477, 490, 530, 593, 630, 708, 739, 872], "permittivity_that_each_adds": [2.32, 0.78, 1.43, 0.05, 0.21, 3.23, 0.28, 0.33, 1.94, 0.56, 0.04, 0.2, 0.81, 0.06, 0.09, 0.73, 0.42, 0.35, 0.44, 0.75, 0.1, 0.01, 0.68, 0.11, 0.6, 0.05, 0.43, 0.34, 0.14, 0.02], "other_optical_frequencies_cm-1": [82, 89, 91, 154, 156, 182, 190, 223, 228, 255, 277, 281, 292, 312, 314, 324, 351, 381, 428, 443, 461, 477, 484, 496, 534, 550, 602, 645, 774, 819], "highest_polar_longitudinal_frequency_cm-1": 897}, "structure": {"cell": {"a": 14.934, "b": 3.912, "c": 9.143, "beta": 98.17}, "sites": [["Ba", "4i", 0.4472, 0, 0.228], ["Cr", "4i", 0.2437, 0, 0.7592], ["Ti", "4i", 0.1245, 0, 0.0876], ["Ti", "4i", 0.1665, 0, 0.4364], ["O", "2a", 0, 0, 0], ["O", "4i", 0.0686, 0, 0.3009], ["O", "4i", 0.1297, 0, 0.6176], ["O", "4i", 0.1697, 0, 0.9169], ["O", "4i", 0.2385, 0, 0.2441], ["O", "4i", 0.3009, 0, 0.5715], ["O", "4i", 0.3666, 0, 0.8841]], "relaxed_in": "r²SCAN+U (U = 1 eV on Cr and 1.4 eV on Ti)", "starting_structure": "a calculated one from the Materials Project"}, "ground_state": {"method": "r²SCAN+U", "program": "dft", "energy_above_hull_meV_per_atom": 1, "magnetic_order": "antiferromagnetic"}, "notes_on_the_results": {"notes": ["Of the 17.5 that the ions add to the mean permittivity, 3.23 comes from the vibration at 216 cm⁻¹ (kinetic energy 53% Ti, 27% Cr and 20% O), 2.32 from that at 95 cm⁻¹ (63% Ba and 20% O) and 1.94 from that at 258 cm⁻¹ (61% O, 27% Ti and 11% Cr). The polar vibrations' mean frequency, weighted by what each adds and taken over inverse squares, is 175 cm⁻¹.", "The lowest optical vibration's kinetic energy is 95% Ba, and the highest one's 81% O and 18% Ti.", "The structure's symmetry forbids piezoelectricity.", "For comparison, the crystal was relaxed again and calculated wholly in PBEsol, with a U of 2.8 eV on Cr. Its volume there is 1.8% smaller. Its gap on the k-mesh is then 2.04 eV. That gives a mean electronic permittivity of 5.43 and a static one of 24.7, with the lowest vibration at 80 cm⁻¹. That relaxation, and any run in PBEsol with phonons or Berry phases, count in this record's times, but not in its values."]}, "run_times": {"this_property": ["r²SCAN+U finite-difference Γ-point phonons with their ground state (42 atoms, 36 k-points, spin-polarised): 55 min on 16 vCPUs (AMD EPYC).", "r²SCAN+U single point with Berry-phase polarisation, 64 runs (42 atoms, 4×4×4 k-mesh, spin-polarised): 34 s to 4.2 min each on 16 vCPUs, summing to 1.8 h.", "HSE06 single point (42 atoms, 12 k-points, spin-polarised): 3.5 min on 16 vCPUs (Intel Xeon).", "HSE06 DFPT permittivity and Born charges with their ground state (42 atoms, 12 k-points, further k-points of its own for the field's response, spin-polarised): 20 min on 32 vCPUs (Intel Xeon).", "PBEsol+U single point, 2 runs (42 atoms, spin-polarised): 21 s (3×3×3 k-mesh) and 47 s (80 k-points) on 16 vCPUs (Intel Xeon).", "PBEsol+U relaxation (42 atoms, 3×3×3 k-mesh, spin-polarised, 7 steps): 21 s on 16 vCPUs (AMD EPYC).", "PBEsol+U single point with band energies, 2 runs (42 atoms, 80 k-points, spin-polarised): 61 s (bands at 107 k-points) and 71 s (bands at 58 k-points) on 16 vCPUs.", "PBEsol+U DFPT Γ-point phonons, permittivity and Born charges with their ground state (42 atoms, 36 k-points, further k-points of its own for the field's response, spin-polarised): 10 min on 16 vCPUs (Intel Xeon).", "Together these used 59 vCPU-hours."]}}